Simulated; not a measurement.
{"material": "amorphous Lu₀.₈Hf₀.₂O₁.₆ on monolayer WS₂", "family": "amorphous insulators on monolayer channels", "design": {"channel": "WS2", "host": "Lu", "guest": "Hf", "share": 0.2, "nitrogen": 0}, "what": "one periodic stack of amorphous Lu₀.₈Hf₀.₂O₁.₆ and monolayer WS₂, with two interfaces", "formula": "Hf8Lu32W12H8O68S24", "method": "A stack is periodic, with one perfect trigonal prismatic sheet of 12 formula units between the two faces of a film of the insulator. The film was melted and quenched alone by the learned potential PET-MAD, with every mass set to 25 u, and four hydrogens on each face, which extra anions balance (two H₂O in an oxide). Restraints kept it within 21 Å, the anions apart, and each hydrogen on an anion near its face. That potential, with D3's dispersion, laid the sheet on the film and set the stack's height. Then r²SCAN+rVV10 relaxed its atoms for up to about eight steps at Γ, and r²SCAN at one other k-point lined up the sheet and the film's middle by the potentials at their atoms. The insulator's edges are medians over 6 cells of the glass alone, which PET-MAD quenched and r²SCAN relaxed. They are from PBE0 with 1/ε∞ of exact exchange, in one snapshot of PET-MAD's zero-point and 300 K vibrations. The sheet is cut from the 2H crystal, as r²SCAN+rVV10 relaxes that. Its edges are the free sheet's in HSE06, each moved as spin–orbit coupling moves r²SCAN's. The code is our DFT code, but for the crystal, the spin–orbit shifts and the glass's ε∞, which are VASP's.", "check_against_measurements": {"summary": "This method failed its check, against 20 barriers for holes by photoemission on MoS₂ and WS₂ of one or more layers. A change of insulator was 1.31 eV off (root mean square), where 0.5 was allowed and predicting no change gives 1.28. The values were 1.0 eV off, and the worst, one each of TiO₂ and ZnO, 2.5 eV. Three changes of channel on silica were 0.95 eV off, against 0.57. Six conduction edges by internal photoemission were from 0.4 eV too low to 1.4 eV too high. These figures are from before hydrogen was tethered to the anions in the melt. The channel's gap, which the barrier for electrons subtracts, is unchecked, as are the density, the permittivity and the bonds.", "properties": {}}, "caveats": ["The barriers rest on the dipoles of the film's faces, which the potential and the assumed amount of hydrogen set, and the standard errors leave that out. The potential feels no long-range field, and nothing keeps a film unpolarised. So a stack's barriers are for the film's middle, between faces whose own can differ by 2 eV. An insulator that is grown on a sheet may meet it quite differently, and its screening of the sheet's gap isn't included.", "A stack has a gap if r²SCAN gives it over 0.3 eV at its one k-point. The others are averaged in, and the mean is unsound if they are the majority.", "By our own rule, a cell is partly crystallised if its cations' strongest Bragg peak is over half a perfect crystal's. Glassy ones have 0.15 to 0.4 of it, and some lie between.", "The hybrid's gaps of these glasses can miss those of real films by about 2 eV either way. Silica's is 9.9 eV against a measured 8.9 (Afanas'ev and Stesmans, 2000).", "The quick quench leaves defects in some films, such as molecules of water, or silicon with under four anions."], "this_stack": {"electron_barrier_ev": 2.634, "hole_barrier_ev": 1.09, "r2scan_gap_at_one_k_point_ev": 1.824}, "mean_of_all_stacks": {"electron_barrier_ev": 2.719, "hole_barrier_ev": 1.005, "percent_with_a_gap": 100.0}, "partly_crystallised": false, "strongest_bragg_peak_of_the_cations": 0.278, "closest_pair_across_without_hydrogen": {"atoms": "S–O", "angstrom": 2.96}, "hydrogens_on_no_anion": 0, "oxygens_with_two_or_more_hydrogens": 0, "quench_ps": 14.7, "structure_from_learned_potential": {"lattice_angstrom": [[10.97, 0.0, 0.0], [-5.485, 9.5, 0.0], [0.0, 0.0, 21.919]], "sites_fractional": [["W", 0.1618, 0.6465, 0.0692], ["S", 0.8298, 0.3143, 0.9984], ["S", 0.8286, 0.3172, 0.1406], ["W", 0.3285, 0.9827, 0.0696], ["S", 0.9972, 0.6488, 0.9961], ["S", 0.9966, 0.6505, 0.1384], ["W", 0.1641, 0.1486, 0.0691], ["S", 0.8289, 0.8158, 0.9984], ["S", 0.8304, 0.8125, 0.1386], ["W", 0.3286, 0.4809, 0.0693], ["S", 0.9962, 0.1488, 0.9994], ["S", 0.9968, 0.1478, 0.141], ["W", 0.4974, 0.8157, 0.0696], ["S", 0.1613, 0.4798, 0.9984], ["S", 0.1626, 0.4814, 0.1415], ["W", 0.4957, 0.3146, 0.0685], ["S", 0.1645, 0.9837, 0.9967], ["S", 0.1621, 0.9821, 0.1404], ["W", 0.6618, 0.6464, 0.068], ["S", 0.3293, 0.3156, 0.9971], ["S", 0.3308, 0.3155, 0.1406], ["W", 0.8291, 0.9821, 0.0697], ["S", 0.495, 0.6485, 0.9975], ["S", 0.4966, 0.6483, 0.1397], ["W", 0.662, 0.1482, 0.0696], ["S", 0.3293, 0.8151, 0.0004], ["S", 0.3288, 0.8145, 0.1404], ["W", 0.83, 0.4826, 0.0679], ["S", 0.4956, 0.1471, 0.9982], ["S", 0.4951, 0.1482, 0.1407], ["W", 0.9989, 0.8169, 0.0676], ["S", 0.6624, 0.4806, 0.9965], ["S", 0.664, 0.4811, 0.1386], ["W", 0.9965, 0.3154, 0.0706], ["S", 0.663, 0.9823, 0.9982], ["S", 0.6628, 0.9826, 0.1408], ["Lu", 0.6387, 0.6066, 0.4325], ["O", 0.2238, 0.9566, 0.8211], ["O", 0.4106, 0.6271, 0.7652], ["O", 0.5959, 0.2083, 0.8664], ["Lu", 0.6014, 0.9417, 0.6983], ["O", 0.6493, 0.4011, 0.7065], ["O", 0.8889, 0.8891, 0.8584], ["O", 0.4769, 0.5891, 0.5181], ["Lu", 0.4498, 0.7625, 0.3211], ["Lu", 0.2532, 0.1426, 0.7719], ["O", 0.7017, 0.4745, 0.4889], ["Lu", 0.8474, 0.6539, 0.5624], ["Lu", 0.2588, 0.6772, 0.8029], ["Lu", 0.4465, 0.0113, 0.8185], ["O", 0.2909, 0.3228, 0.3125], ["Lu", 0.8167, 0.3516, 0.2862], ["Hf", 0.5241, 0.2121, 0.6544], ["O", 0.8214, 0.403, 0.7981], ["Lu", 0.5119, 0.3947, 0.3201], ["Lu", 0.1991, 0.8627, 0.6912], ["O", 0.2131, 0.3107, 0.7586], ["O", 0.9296, 0.5657, 0.2674], ["O", 0.9326, 0.1652, 0.7425], ["O", 0.485, 0.631, 0.3813], ["Lu", 0.9888, 0.35, 0.8067], ["Lu", 0.7876, 0.1404, 0.567], ["O", 0.0201, 0.1346, 0.3751], ["O", 0.8853, 0.1805, 0.8716], ["Lu", 0.318, 0.6096, 0.6752], ["O", 0.7145, 0.6937, 0.6245], ["Lu", 0.8957, 0.5263, 0.7138], ["Lu", 0.8063, 0.0057, 0.8071], ["O", 0.3278, 0.869, 0.2866], ["O", 0.3373, 0.0324, 0.6317], ["Lu", 0.0033, 0.814, 0.8037], ["O", 0.3979, 0.2783, 0.8372], ["Lu", 0.1262, 0.3648, 0.3203], ["O", 0.5931, 0.5246, 0.8083], ["Lu", 0.3571, 0.4499, 0.824], ["Lu", 0.1351, 0.0646, 0.5544], ["O", 0.5981, 0.9968, 0.3287], ["O", 0.4865, 0.7806, 0.6289], ["O", 0.5034, 0.1373, 0.4007], ["O", 0.2061, 0.4585, 0.6053], ["Hf", 0.5256, 0.2687, 0.4889], ["O", 0.2104, 0.7214, 0.6322], ["O", 0.0842, 0.6914, 0.7639], ["Lu", 0.8186, 0.7087, 0.2964], ["Hf", 0.4596, 0.0693, 0.3158], ["Lu", 0.3375, 0.6054, 0.4526], ["Lu", 0.8879, 0.8836, 0.6705], ["O", 0.9751, 0.1179, 0.5154], ["Hf", 0.0764, 0.2913, 0.6765], ["Hf", 0.1244, 0.6999, 0.2972], ["Lu", 0.3601, 0.3961, 0.582], ["Lu", 0.2406, 0.2109, 0.4105], ["Lu", 0.8886, 0.5112, 0.4327], ["O", 0.903, 0.5392, 0.6191], ["O", 0.6389, 0.0333, 0.7858], ["O", 0.914, 0.3658, 0.3718], ["O", 0.95, 0.4011, 0.4989], ["Hf", 0.6031, 0.3498, 0.7993], ["O", 0.5872, 0.2585, 0.2801], ["O", 0.3852, 0.0026, 0.4991], ["O", 0.0484, 0.8432, 0.2825], ["O", 0.7631, 0.7716, 0.5023], ["O", 0.8535, 0.6954, 0.7292], ["O", 0.255, 0.6999, 0.5138], ["O", 0.0147, 0.8654, 0.6004], ["O", 0.7683, 0.0501, 0.4243], ["O", 0.2294, 0.5884, 0.3009], ["O", 0.4536, 0.1646, 0.7447], ["Lu", 0.9662, 0.2585, 0.4445], ["Lu", 0.9064, 0.9471, 0.4457], ["O", 0.7337, 0.5314, 0.3612], ["O", 0.5191, 0.3148, 0.5811], ["O", 0.4743, 0.3653, 0.4166], ["O", 0.3144, 0.2355, 0.5064], ["O", 0.0009, 0.6768, 0.4988], ["O", 0.7383, 0.8609, 0.2648], ["Hf", 0.6256, 0.7733, 0.5677], ["O", 0.7973, 0.809, 0.374], ["O", 0.1879, 0.3925, 0.4213], ["O", 0.0783, 0.6842, 0.3827], ["O", 0.5789, 0.9104, 0.5212], ["O", 0.1751, 0.2038, 0.6297], ["Lu", 0.1927, 0.828, 0.4557], ["O", 0.396, 0.8175, 0.4082], ["O", 0.9185, 0.2312, 0.2733], ["Lu", 0.8171, 0.0398, 0.3251], ["O", 0.7177, 0.8475, 0.7352], ["O", 0.7686, 0.9606, 0.616], ["O", 0.2853, 0.0979, 0.3267], ["O", 0.3984, 0.823, 0.8682], ["Hf", 0.5665, 0.0089, 0.4434], ["O", 0.9313, 0.2907, 0.6241], ["O", 0.183, 0.4853, 0.851], ["O", 0.442, 0.5043, 0.6625], ["O", 0.0698, 0.9613, 0.7305], ["O", 0.3776, 0.8599, 0.7351], ["O", 0.6187, 0.1054, 0.6347], ["O", 0.116, 0.9828, 0.4563], ["O", 0.6051, 0.5702, 0.2605], ["O", 0.6616, 0.1898, 0.4986], ["Lu", 0.3856, 0.8812, 0.5751], ["Lu", 0.6205, 0.6148, 0.7198], ["Lu", 0.0681, 0.5358, 0.5714], ["O", 0.0975, 0.4705, 0.7212], ["H", 0.5668, 0.5885, 0.2244], ["H", 0.1163, 0.9381, 0.2954], ["H", 0.7381, 0.8783, 0.2218], ["H", 0.2685, 0.1685, 0.3044], ["H", 0.9227, 0.1819, 0.9115], ["H", 0.8721, 0.871, 0.9016], ["H", 0.6848, 0.2104, 0.8701], ["H", 0.3805, 0.8125, 0.9116]]}, "structure_after_r2scan": {"lattice_angstrom": [[10.97, 0.0, 0.0], [-5.485, 9.5, 0.0], [0.0, 0.0, 21.919]], "sites_fractional": [["W", 0.0865, 0.5802, 0.0674], ["S", 0.7573, 0.2487, 0.9962], ["S", 0.7546, 0.2509, 0.1391], ["W", 0.2551, 0.916, 0.0669], ["S", 0.9224, 0.5818, 0.9939], ["S", 0.9201, 0.5834, 0.1369], ["W", 0.0893, 0.0823, 0.0669], ["S", 0.7541, 0.7487, 0.9951], ["S", 0.7578, 0.7494, 0.1366], ["W", 0.2551, 0.4153, 0.0676], ["S", 0.9216, 0.0821, 0.9972], ["S", 0.9222, 0.0808, 0.1396], ["W", 0.4214, 0.7477, 0.0673], ["S", 0.0875, 0.4139, 0.9964], ["S", 0.0891, 0.4158, 0.14], ["W", 0.4219, 0.2489, 0.0658], ["S", 0.0907, 0.9174, 0.994], ["S", 0.0886, 0.9155, 0.1375], ["W", 0.5881, 0.5807, 0.0663], ["S", 0.2544, 0.2495, 0.9948], ["S", 0.256, 0.2484, 0.1387], ["W", 0.7549, 0.9157, 0.0671], ["S", 0.4207, 0.5812, 0.9951], ["S", 0.4236, 0.5818, 0.1389], ["W", 0.5881, 0.0834, 0.0669], ["S", 0.2527, 0.7462, 0.9972], ["S", 0.2535, 0.7481, 0.1391], ["W", 0.7543, 0.416, 0.0658], ["S", 0.4216, 0.0816, 0.9946], ["S", 0.421, 0.083, 0.1385], ["W", 0.9235, 0.7499, 0.065], ["S", 0.588, 0.4151, 0.9936], ["S", 0.5875, 0.4145, 0.1377], ["W", 0.9223, 0.2489, 0.0688], ["S", 0.5886, 0.9159, 0.9957], ["S", 0.5867, 0.9164, 0.1378], ["Lu", 0.6552, 0.6112, 0.4413], ["O", 0.2502, 0.9911, 0.8096], ["O", 0.4373, 0.6522, 0.7664], ["O", 0.6107, 0.233, 0.8707], ["Lu", 0.6183, 0.9607, 0.7015], ["O", 0.6795, 0.4278, 0.7069], ["O", 0.8908, 0.8904, 0.8629], ["O", 0.5042, 0.6065, 0.5179], ["Lu", 0.4819, 0.7873, 0.32], ["Lu", 0.2821, 0.1704, 0.7539], ["O", 0.7252, 0.4873, 0.4942], ["Lu", 0.8797, 0.6772, 0.5654], ["Lu", 0.281, 0.7004, 0.8027], ["Lu", 0.467, 0.0364, 0.8191], ["O", 0.3199, 0.3483, 0.308], ["Lu", 0.8347, 0.3635, 0.293], ["Hf", 0.5532, 0.2353, 0.657], ["O", 0.8443, 0.4184, 0.8011], ["Lu", 0.5364, 0.4376, 0.3211], ["Lu", 0.2078, 0.87, 0.689], ["O", 0.2236, 0.3315, 0.7581], ["O", 0.9614, 0.5771, 0.2699], ["O", 0.9422, 0.1922, 0.7382], ["O", 0.5218, 0.6463, 0.3779], ["Lu", 0.019, 0.3718, 0.8058], ["Lu", 0.8162, 0.168, 0.5652], ["O", 0.0538, 0.168, 0.3733], ["O", 0.9488, 0.199, 0.8694], ["Lu", 0.346, 0.6289, 0.6768], ["O", 0.7422, 0.7161, 0.6235], ["Lu", 0.9213, 0.5479, 0.7169], ["Lu", 0.8392, 0.0268, 0.8035], ["O", 0.3594, 0.8941, 0.2866], ["O", 0.3446, 0.0748, 0.6496], ["Lu", 0.0286, 0.8476, 0.8041], ["O", 0.416, 0.2985, 0.8272], ["Lu", 0.1518, 0.3822, 0.3203], ["O", 0.6219, 0.5513, 0.8101], ["Lu", 0.3776, 0.47, 0.8213], ["Lu", 0.2108, 0.0755, 0.5643], ["O", 0.6258, 0.0377, 0.3362], ["O", 0.5175, 0.7966, 0.6298], ["O", 0.476, 0.1141, 0.4123], ["O", 0.23, 0.4771, 0.607], ["Hf", 0.5425, 0.282, 0.4921], ["O", 0.244, 0.7442, 0.6313], ["O", 0.1058, 0.7172, 0.7677], ["Lu", 0.8648, 0.722, 0.3038], ["Hf", 0.4706, 0.091, 0.323], ["Lu", 0.3685, 0.6288, 0.4515], ["Lu", 0.9137, 0.9134, 0.6686], ["O", 0.9791, 0.1407, 0.5141], ["Hf", 0.0971, 0.3127, 0.6758], ["Hf", 0.158, 0.7197, 0.2976], ["Lu", 0.3829, 0.4167, 0.5832], ["Lu", 0.2651, 0.2245, 0.4118], ["Lu", 0.9157, 0.5358, 0.4363], ["O", 0.9381, 0.5675, 0.6224], ["O", 0.6606, 0.0426, 0.7929], ["O", 0.9415, 0.3934, 0.3744], ["O", 0.9634, 0.4153, 0.5018], ["Hf", 0.6285, 0.3746, 0.8001], ["O", 0.6005, 0.2833, 0.2907], ["O", 0.3657, 0.0236, 0.5244], ["O", 0.0809, 0.8579, 0.271], ["O", 0.7921, 0.7908, 0.5004], ["O", 0.8858, 0.7237, 0.7279], ["O", 0.2822, 0.7186, 0.5121], ["O", 0.0529, 0.8819, 0.6088], ["O", 0.8021, 0.0725, 0.42], ["O", 0.2629, 0.6106, 0.3016], ["O", 0.4998, 0.1918, 0.7471], ["Lu", 0.9998, 0.2862, 0.4449], ["Lu", 0.9382, 0.974, 0.4489], ["O", 0.7671, 0.5601, 0.3693], ["O", 0.5367, 0.3284, 0.5833], ["O", 0.503, 0.3764, 0.4157], ["O", 0.3388, 0.2654, 0.507], ["O", 0.0319, 0.7031, 0.4999], ["O", 0.6849, 0.8641, 0.2655], ["Hf", 0.6582, 0.7999, 0.5671], ["O", 0.857, 0.8695, 0.3616], ["O", 0.22, 0.4193, 0.4207], ["O", 0.1023, 0.7176, 0.3809], ["O", 0.596, 0.9185, 0.5149], ["O", 0.1975, 0.2201, 0.6325], ["Lu", 0.2227, 0.8568, 0.4565], ["O", 0.4265, 0.8352, 0.4088], ["O", 0.9398, 0.2499, 0.2736], ["Lu", 0.8418, 0.0505, 0.3246], ["O", 0.7408, 0.8688, 0.7326], ["O", 0.7934, 0.9843, 0.6126], ["O", 0.2873, 0.1047, 0.3274], ["O", 0.3971, 0.8479, 0.8732], ["Hf", 0.6051, 0.027, 0.4375], ["O", 0.9531, 0.3184, 0.6245], ["O", 0.2103, 0.511, 0.8529], ["O", 0.4646, 0.5162, 0.6662], ["O", 0.067, 0.0003, 0.7386], ["O", 0.3981, 0.8784, 0.7347], ["O", 0.6248, 0.111, 0.6316], ["O", 0.1451, 0.01, 0.459], ["O", 0.6665, 0.5997, 0.2556], ["O", 0.6696, 0.1934, 0.4965], ["Lu", 0.4161, 0.8919, 0.5741], ["Lu", 0.6505, 0.6374, 0.7194], ["Lu", 0.0947, 0.5545, 0.5721], ["O", 0.1223, 0.4984, 0.7221], ["H", 0.6304, 0.656, 0.2398], ["H", 0.1412, 0.9536, 0.2862], ["H", 0.6778, 0.8986, 0.2259], ["H", 0.278, 0.176, 0.3036], ["H", 0.9959, 0.1832, 0.9029], ["H", 0.8108, 0.8098, 0.8801], ["H", 0.7015, 0.2393, 0.8709], ["H", 0.3529, 0.8237, 0.9127]]}, "definitions": "The barrier for holes is the channel's valence edge less the insulator's, and that for electrons is the insulator's conduction edge less the channel's. By our own rule, the glass's valence edge passes over one filled level for every 20 anions, which in oxides usually puts it 0.2 to 0.7 eV under the highest, and with nitrogen can put it further. Its conduction edge passes over up to as many empty levels that are spread over fewer than ten atoms.", "run_times": ["r²SCAN and HSE06 on the channel in our DFT code, 2 runs (3 to 12 atoms): 22 to 28 s each on 16 vCPUs (AMD EPYC, Intel Xeon).", "melt, quench and vibrations of the glass with PET-MAD, 6 runs (104 atoms): 2,492 to 2,646 s each on 4 vCPUs (AMD EPYC).", "r²SCAN relaxation of the glass in our DFT code, 6 runs (104 atoms): 141 to 782 s each on 16 vCPUs (AMD EPYC, Intel Xeon).", "levels of the glass in our DFT code, once with HSE06 and twice with dielectric-dependent PBE0, 6 runs (104 atoms): 577 to 1,160 s each on 16 vCPUs (AMD EPYC, Intel Xeon).", "melt and quench of the film with PET-MAD, 16 runs (116 atoms): 1,221 to 2,185 s each on 4 vCPUs (AMD EPYC, Intel Xeon).", "relaxation of the sheet on the film with PET-MAD and D3, 16 runs (152 atoms): 418 to 865 s each on 4 vCPUs (AMD EPYC).", "r²SCAN+rVV10 relaxation of the stack in our DFT code, 15 runs (152 atoms): 86 to 176 s each on 16 vCPUs (AMD EPYC).", "r²SCAN+rVV10 relaxation of the stack in our DFT code, with no result as it stopped with an error, 2 runs: 186 to 272 s each on 16 vCPUs (AMD EPYC)."]}